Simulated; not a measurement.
{"material": "amorphous Hf₀.₆La₀.₄O₁.₁N₀.₄₇ on GaN", "family": "amorphous insulators on GaN and silicon carbide", "design": {"channel": "GaN", "host": "Hf", "guest": "La", "share": 0.4, "nitrogen": 0.3}, "what": "one periodic stack of amorphous Hf₀.₆La₀.₄O₁.₁N₀.₄₇ and GaN(0001), with two interfaces", "formula": "Ga120Hf24La16H18N142O48", "method": "Quenched from the melt with the learned potential PET-MAD, and partly relaxed in r²SCAN with the channel's inner planes held. The barriers use this stack's line-up, HSE06 edges for the channel, and dielectric-dependent PBE0 edges for the vibrating glass. The channel is two mirrored halves, whose backs are capped with hydrogen and face each other across a gap.", "check_against_measurements": {"summary": "Barriers for holes were compared with 18 photoemission values from three groups, mostly of simple oxides on GaN. A change of insulator within one group's values was 0.63 eV off, against 1.03 eV for predicting no change, but among the metal oxides alone it was hardly better than predicting no change. Barriers for electrons failed the same check (1.6 eV off, no better than no change), and oxynitrides, the interface's own dipole and the other properties are unchecked.", "properties": {"barrier for holes": {"bar": "missed, with an error in a change of 0.63 eV, where 0.5 was allowed and predicting no change gives 1.03", "least_change_taken_as_resolved": "0.65 eV"}}, "failed": {"barrier for electrons": "an error in a change of 1.63 eV, against a bar of 0.50 and 1.60 for predicting no change"}}, "known_limit": "Against 12 measured cases on GaN and SiC, ten of this method's conduction edges were within about 0.8 eV, as often high as low. MgO's was about 3 eV too low, and that of an oxide of Al and Ti 1.5 eV too high. So a change in the barrier for electrons between insulators was no better than predicting none.", "caveats": ["By our own rule, a cell is partly crystallised if its cations' strongest Bragg peak is over half a perfect crystal's. Glassy ones have 0.15 to 0.4 of it, and some lie between.", "The hybrid's gaps of these glasses can miss those of real films by about 2 eV either way. Silica's is 9.9 eV against a measured 8.9 (Afanas'ev and Stesmans, 2000), and MgO's barriers on GaN are 2.3 eV for holes and 0.1 for electrons, against a measured 1.2 and 2.8 (Supardan and colleagues, 2019)."], "against_photoemission": "This very pair wasn't compared. In the check's HfO₂ on GaN, the barrier for holes is 0.31 eV above the median of 2 series of measurements (whose values span 1.3 eV). Nitrogen moves the valence edge, and this design may miss by another amount.", "quench_ps": 13.8, "partly_crystallised": false, "strongest_bragg_peak_of_the_cations": 0.237, "barriers_ev": {"electrons": 1.286, "holes": -0.392}, "r2scan_gap_at_one_k_point_ev": 1.504, "largest_force_left_ev_angstrom": 0.057, "structure_from_learned_potential": {"lattice_angstrom": [[9.567, 5.524, 0.0], [-9.567, 5.524, 0.0], [0.0, 0.0, 45.58]], "sites_fractional": [["Ga", 0.9957, 0.4985, 0.6167], ["Ga", 0.1662, 0.8406, 0.617], ["Ga", 0.0003, 0.0048, 0.6162], ["Ga", 0.1736, 0.3464, 0.6132], ["Ga", 0.3355, 0.6691, 0.6052], ["Ga", 0.331, 0.1792, 0.6173], ["Ga", 0.5068, 0.5066, 0.6133], ["Ga", 0.6707, 0.8364, 0.6123], ["Ga", 0.4964, 0.003, 0.6154], ["Ga", 0.6589, 0.3308, 0.618], ["Ga", 0.8358, 0.6701, 0.6171], ["Ga", 0.8265, 0.1671, 0.6168], ["N", 0.1665, 0.6701, 0.6029], ["N", 0.3316, 0.0074, 0.6032], ["N", 0.1652, 0.1734, 0.6015], ["N", 0.3408, 0.5062, 0.5985], ["N", 0.5015, 0.8389, 0.6005], ["N", 0.4992, 0.3364, 0.6012], ["N", 0.6728, 0.6719, 0.6], ["N", 0.8351, 0.0057, 0.6011], ["N", 0.6623, 0.1677, 0.6017], ["N", 0.8297, 0.4991, 0.6028], ["N", 0.0012, 0.8372, 0.6018], ["N", 0.9973, 0.334, 0.6021], ["Ga", 0.1633, 0.6669, 0.5579], ["Ga", 0.3328, 0.0015, 0.5593], ["Ga", 0.1665, 0.1666, 0.5587], ["Ga", 0.3344, 0.4983, 0.5561], ["Ga", 0.5027, 0.8367, 0.5569], ["Ga", 0.5003, 0.3327, 0.5587], ["Ga", 0.6682, 0.6671, 0.5578], ["Ga", 0.8351, 0.002, 0.5584], ["Ga", 0.6668, 0.1678, 0.5589], ["Ga", 0.8316, 0.4995, 0.5596], ["Ga", 0.9994, 0.8337, 0.559], ["Ga", 0.9988, 0.3327, 0.5589], ["N", 0.0, 0.5, 0.5445], ["N", 0.1667, 0.8333, 0.5445], ["N", 0.0, 0.0, 0.5445], ["N", 0.1667, 0.3333, 0.5445], ["N", 0.3333, 0.6667, 0.5445], ["N", 0.3333, 0.1667, 0.5445], ["N", 0.5, 0.5, 0.5445], ["N", 0.6667, 0.8333, 0.5445], ["N", 0.5, 0.0, 0.5445], ["N", 0.6667, 0.3333, 0.5445], ["N", 0.8333, 0.6667, 0.5445], ["N", 0.8333, 0.1667, 0.5445], ["Ga", 0.0, 0.5, 0.5016], ["Ga", 0.1667, 0.8333, 0.5016], ["Ga", 0.0, 0.0, 0.5016], ["Ga", 0.1667, 0.3333, 0.5016], ["Ga", 0.3333, 0.6667, 0.5016], ["Ga", 0.3333, 0.1667, 0.5016], ["Ga", 0.5, 0.5, 0.5016], ["Ga", 0.6667, 0.8333, 0.5016], ["Ga", 0.5, 0.0, 0.5016], ["Ga", 0.6667, 0.3333, 0.5016], ["Ga", 0.8333, 0.6667, 0.5016], ["Ga", 0.8333, 0.1667, 0.5016], ["N", 0.1667, 0.6667, 0.4876], ["N", 0.3333, 1.0, 0.4876], ["N", 0.1667, 0.1667, 0.4876], ["N", 0.3333, 0.5, 0.4876], ["N", 0.5, 0.8333, 0.4876], ["N", 0.5, 0.3333, 0.4876], ["N", 0.6667, 0.6667, 0.4876], ["N", 0.8333, 1.0, 0.4876], ["N", 0.6667, 0.1667, 0.4876], ["N", 0.8333, 0.5, 0.4876], ["N", 0.0, 0.8333, 0.4876], ["N", 1.0, 0.3333, 0.4876], ["Ga", 0.1667, 0.6667, 0.4446], ["Ga", 0.3333, 1.0, 0.4446], ["Ga", 0.1667, 0.1667, 0.4446], ["Ga", 0.3333, 0.5, 0.4446], ["Ga", 0.5, 0.8333, 0.4446], ["Ga", 0.5, 0.3333, 0.4446], ["Ga", 0.6667, 0.6667, 0.4446], ["Ga", 0.8333, 1.0, 0.4446], ["Ga", 0.6667, 0.1667, 0.4446], ["Ga", 0.8333, 0.5, 0.4446], ["Ga", 0.0, 0.8333, 0.4446], ["Ga", 1.0, 0.3333, 0.4446], ["N", 0.0, 0.5, 0.4306], ["N", 0.1667, 0.8333, 0.4306], ["N", 0.0, 0.0, 0.4306], ["N", 0.1667, 0.3333, 0.4306], ["N", 0.3333, 0.6667, 0.4306], ["N", 0.3333, 0.1667, 0.4306], ["N", 0.5, 0.5, 0.4306], ["N", 0.6667, 0.8333, 0.4306], ["N", 0.5, 0.0, 0.4306], ["N", 0.6667, 0.3333, 0.4306], ["N", 0.8333, 0.6667, 0.4306], ["N", 0.8333, 0.1667, 0.4306], ["Ga", 0.0, 0.5, 0.3876], ["Ga", 0.1667, 0.8333, 0.3876], ["Ga", 0.0, 0.0, 0.3876], ["Ga", 0.1667, 0.3333, 0.3876], ["Ga", 0.3333, 0.6667, 0.3876], ["Ga", 0.3333, 0.1667, 0.3876], ["Ga", 0.5, 0.5, 0.3876], ["Ga", 0.6667, 0.8333, 0.3876], ["Ga", 0.5, 0.0, 0.3876], ["Ga", 0.6667, 0.3333, 0.3876], ["Ga", 0.8333, 0.6667, 0.3876], ["Ga", 0.8333, 0.1667, 0.3876], ["N", 0.1667, 0.6667, 0.3736], ["N", 0.3333, 1.0, 0.3736], ["N", 0.1667, 0.1667, 0.3736], ["N", 0.3333, 0.5, 0.3736], ["N", 0.5, 0.8333, 0.3736], ["N", 0.5, 0.3333, 0.3736], ["N", 0.6667, 0.6667, 0.3736], ["N", 0.8333, 1.0, 0.3736], ["N", 0.6667, 0.1667, 0.3736], ["N", 0.8333, 0.5, 0.3736], ["N", 0.0, 0.8333, 0.3736], ["N", 1.0, 0.3333, 0.3736], ["H", 0.3333, 1.0, 0.3512], ["H", 0.1667, 0.1667, 0.3512], ["H", 0.3333, 0.5, 0.3512], ["H", 0.5, 0.8333, 0.3512], ["H", 0.6667, 0.6667, 0.3512], ["H", 0.6667, 0.1667, 0.3512], ["H", 0.8333, 0.5, 0.3512], ["H", 0.0, 0.8333, 0.3512], ["H", 1.0, 0.3333, 0.3512], ["Ga", 0.0027, 0.5024, 0.0004], ["Ga", 0.1714, 0.8285, 0.9967], ["Ga", 0.0039, 0.0067, 0.0031], ["Ga", 0.1664, 0.3355, 0.9988], ["Ga", 0.3553, 0.6824, 0.9998], ["Ga", 0.3299, 0.1629, 0.0009], ["Ga", 0.5009, 0.4949, 0.9982], ["Ga", 0.6472, 0.8222, 0.9975], ["Ga", 0.4989, 0.0046, 0.0093], ["Ga", 0.6735, 0.3369, 0.0006], ["Ga", 0.8339, 0.6801, 0.9962], ["Ga", 0.8151, 0.1433, 0.0007], ["N", 0.176, 0.6652, 0.0134], ["N", 0.3287, 0.9966, 0.0153], ["N", 0.1702, 0.1743, 0.0155], ["N", 0.3365, 0.5028, 0.012], ["N", 0.5042, 0.8428, 0.0181], ["N", 0.5014, 0.3309, 0.0139], ["N", 0.6619, 0.6644, 0.0126], ["N", 0.8233, 0.9841, 0.0142], ["N", 0.6677, 0.1696, 0.0162], ["N", 0.8373, 0.5107, 0.0126], ["N", 0.007, 0.837, 0.0127], ["N", 0.9901, 0.3224, 0.0115], ["Ga", 0.1687, 0.6673, 0.0564], ["Ga", 0.3302, 0.999, 0.0582], ["Ga", 0.1676, 0.1684, 0.0577], ["Ga", 0.3341, 0.5003, 0.0562], ["Ga", 0.5007, 0.8325, 0.0596], ["Ga", 0.5003, 0.3336, 0.0567], ["Ga", 0.6666, 0.6664, 0.056], ["Ga", 0.8311, 0.997, 0.0571], ["Ga", 0.6686, 0.1688, 0.0588], ["Ga", 0.8342, 0.5026, 0.0561], ["Ga", 0.0009, 0.8326, 0.0561], ["Ga", 0.9992, 0.3319, 0.0561], ["N", 0.0, 0.5, 0.071], ["N", 0.1667, 0.8333, 0.071], ["N", 0.0, 0.0, 0.071], ["N", 0.1667, 0.3333, 0.071], ["N", 0.3333, 0.6667, 0.071], ["N", 0.3333, 0.1667, 0.071], ["N", 0.5, 0.5, 0.071], ["N", 0.6667, 0.8333, 0.071], ["N", 0.5, 0.0, 0.071], ["N", 0.6667, 0.3333, 0.071], ["N", 0.8333, 0.6667, 0.071], ["N", 0.8333, 0.1667, 0.071], ["Ga", 0.0, 0.5, 0.114], ["Ga", 0.1667, 0.8333, 0.114], ["Ga", 0.0, 0.0, 0.114], ["Ga", 0.1667, 0.3333, 0.114], ["Ga", 0.3333, 0.6667, 0.114], ["Ga", 0.3333, 0.1667, 0.114], ["Ga", 0.5, 0.5, 0.114], ["Ga", 0.6667, 0.8333, 0.114], ["Ga", 0.5, 0.0, 0.114], ["Ga", 0.6667, 0.3333, 0.114], ["Ga", 0.8333, 0.6667, 0.114], ["Ga", 0.8333, 0.1667, 0.114], ["N", 0.1667, 0.6667, 0.128], ["N", 0.3333, 1.0, 0.128], ["N", 0.1667, 0.1667, 0.128], ["N", 0.3333, 0.5, 0.128], ["N", 0.5, 0.8333, 0.128], ["N", 0.5, 0.3333, 0.128], ["N", 0.6667, 0.6667, 0.128], ["N", 0.8333, 1.0, 0.128], ["N", 0.6667, 0.1667, 0.128], ["N", 0.8333, 0.5, 0.128], ["N", 0.0, 0.8333, 0.128], ["N", 1.0, 0.3333, 0.128], ["Ga", 0.1667, 0.6667, 0.1709], ["Ga", 0.3333, 1.0, 0.1709], ["Ga", 0.1667, 0.1667, 0.1709], ["Ga", 0.3333, 0.5, 0.1709], ["Ga", 0.5, 0.8333, 0.1709], ["Ga", 0.5, 0.3333, 0.1709], ["Ga", 0.6667, 0.6667, 0.1709], ["Ga", 0.8333, 1.0, 0.1709], ["Ga", 0.6667, 0.1667, 0.1709], ["Ga", 0.8333, 0.5, 0.1709], ["Ga", 0.0, 0.8333, 0.1709], ["Ga", 1.0, 0.3333, 0.1709], ["N", 0.0, 0.5, 0.185], ["N", 0.1667, 0.8333, 0.185], ["N", 0.0, 0.0, 0.185], ["N", 0.1667, 0.3333, 0.185], ["N", 0.3333, 0.6667, 0.185], ["N", 0.3333, 0.1667, 0.185], ["N", 0.5, 0.5, 0.185], ["N", 0.6667, 0.8333, 0.185], ["N", 0.5, 0.0, 0.185], ["N", 0.6667, 0.3333, 0.185], ["N", 0.8333, 0.6667, 0.185], ["N", 0.8333, 0.1667, 0.185], ["Ga", 0.0, 0.5, 0.2279], ["Ga", 0.1667, 0.8333, 0.2279], ["Ga", 0.0, 0.0, 0.2279], ["Ga", 0.1667, 0.3333, 0.2279], ["Ga", 0.3333, 0.6667, 0.2279], ["Ga", 0.3333, 0.1667, 0.2279], ["Ga", 0.5, 0.5, 0.2279], ["Ga", 0.6667, 0.8333, 0.2279], ["Ga", 0.5, 0.0, 0.2279], ["Ga", 0.6667, 0.3333, 0.2279], ["Ga", 0.8333, 0.6667, 0.2279], ["Ga", 0.8333, 0.1667, 0.2279], ["N", 0.1667, 0.6667, 0.242], ["N", 0.3333, 1.0, 0.242], ["N", 0.1667, 0.1667, 0.242], ["N", 0.3333, 0.5, 0.242], ["N", 0.5, 0.8333, 0.242], ["N", 0.5, 0.3333, 0.242], ["N", 0.6667, 0.6667, 0.242], ["N", 0.8333, 1.0, 0.242], ["N", 0.6667, 0.1667, 0.242], ["N", 0.8333, 0.5, 0.242], ["N", 0.0, 0.8333, 0.242], ["N", 1.0, 0.3333, 0.242], ["H", 0.3333, 1.0, 0.2643], ["H", 0.1667, 0.1667, 0.2643], ["H", 0.3333, 0.5, 0.2643], ["H", 0.5, 0.8333, 0.2643], ["H", 0.6667, 0.6667, 0.2643], ["H", 0.6667, 0.1667, 0.2643], ["H", 0.8333, 0.5, 0.2643], ["H", 0.0, 0.8333, 0.2643], ["H", 1.0, 0.3333, 0.2643], ["La", 0.1668, 0.8355, 0.7541], ["Hf", 0.5923, 0.392, 0.7466], ["O", 0.6678, 0.7813, 0.756], ["O", 0.9551, 0.2293, 0.8461], ["N", 0.6431, 0.3833, 0.902], ["N", 0.2976, 0.7124, 0.8452], ["O", 0.5084, 0.3396, 0.8433], ["O", 0.0024, 0.506, 0.6571], ["La", 0.7397, 0.8452, 0.8097], ["O", 0.8253, 0.8492, 0.7042], ["N", 0.7252, 0.5958, 0.8198], ["Hf", 0.6085, 0.1978, 0.884], ["O", 0.2394, 0.0635, 0.7742], ["La", 0.8153, 0.4691, 0.6856], ["N", 0.344, 0.2246, 0.9074], ["N", 0.2953, 0.4212, 0.8352], ["Hf", 0.4033, 0.6106, 0.8623], ["O", 0.1987, 0.8325, 0.8935], ["O", 0.5099, 0.4685, 0.9569], ["O", 0.6298, 0.2051, 0.7932], ["N", 0.8337, 0.7338, 0.9555], ["La", 0.9065, 0.2847, 0.9369], ["Hf", 0.3789, 0.8685, 0.8766], ["La", 0.0988, 0.1801, 0.8149], ["N", 0.7901, 0.5284, 0.7625], ["O", 0.4744, 0.3655, 0.7819], ["N", 0.3174, 0.1454, 0.9602], ["Hf", 0.4775, 0.7685, 0.7372], ["N", 0.1391, 0.647, 0.7851], ["O", 0.208, 0.4084, 0.6517], ["Hf", 0.2786, 0.9802, 0.9304], ["O", 0.5639, 0.5703, 0.8681], ["O", 0.5235, 0.5352, 0.6529], ["O", 0.0167, 0.7956, 0.8054], ["N", 0.9811, 0.7079, 0.7148], ["O", 0.3723, 0.2761, 0.7238], ["O", 0.8378, 0.6793, 0.8894], ["N", 0.8382, 0.6812, 0.6585], ["La", 0.0634, 0.4718, 0.8548], ["La", 0.6255, 0.6382, 0.9176], ["Hf", 0.8446, 0.0546, 0.8754], ["O", 0.176, 0.0034, 0.7107], ["N", 0.6447, 0.5433, 0.7131], ["La", 0.2198, 0.6584, 0.6799], ["O", 0.7597, 0.163, 0.8976], ["Hf", 0.9117, 0.5887, 0.8017], ["O", 0.632, 0.3106, 0.6582], ["O", 0.164, 0.2803, 0.7692], ["O", 0.5076, 0.6822, 0.8183], ["N", 0.7454, 0.9021, 0.9105], ["Hf", 0.6754, 0.6861, 0.6785], ["Hf", 0.5107, 0.4923, 0.8154], ["O", 0.597, 0.224, 0.7308], ["La", 0.098, 0.4419, 0.7582], ["Hf", 0.9066, 0.9235, 0.9364], ["O", 0.0093, 0.162, 0.9075], ["Hf", 0.1824, 0.1988, 0.933], ["N", 0.1946, 0.8114, 0.9562], ["O", 0.3551, 0.6069, 0.764], ["N", 0.8038, 0.1542, 0.6586], ["O", 0.2947, 0.4599, 0.8941], ["Hf", 0.1859, 0.1467, 0.7423], ["O", 0.0095, 0.0138, 0.6567], ["O", 0.7403, 0.3153, 0.8504], ["Hf", 0.337, 0.3022, 0.8672], ["O", 0.0078, 0.1392, 0.7229], ["La", 0.0218, 0.2287, 0.6766], ["O", 0.9327, 0.3963, 0.8042], ["La", 0.4043, 0.1287, 0.8124], ["O", 0.1795, 0.3565, 0.9566], ["N", 0.7955, 0.0871, 0.778], ["O", 0.0094, 0.076, 0.9648], ["La", 0.3656, 0.4321, 0.6895], ["O", 0.1647, 0.8403, 0.658], ["Hf", 0.8213, 0.7023, 0.739], ["N", 0.4525, 0.7566, 0.899], ["O", 0.6769, 0.3104, 0.9609], ["O", 0.4692, 0.0524, 0.8548], ["O", 0.94, 0.5884, 0.8477], ["N", 0.4496, 0.9002, 0.7746], ["La", 0.4116, 0.1175, 0.6869], ["N", 0.4799, 0.0272, 0.9163], ["Hf", 0.7824, 0.2049, 0.8182], ["La", 0.9822, 0.6557, 0.9281], ["O", 0.4744, 0.6812, 0.6979], ["O", 0.3151, 0.7929, 0.7199], ["O", 0.0866, 0.9684, 0.9182], ["O", 0.7384, 0.0728, 0.9621], ["O", 0.482, 0.9756, 0.6568], ["Hf", 0.5126, 0.3027, 0.9396], ["N", 0.501, 0.7578, 0.9633], ["O", 0.7043, 0.0139, 0.8415], ["O", 0.1521, 0.4562, 0.7081], ["O", 0.9447, 0.9068, 0.7587], ["N", 0.2253, 0.1213, 0.8446], ["Hf", 0.0149, 0.856, 0.682], ["O", 0.9126, 0.9567, 0.8472], ["N", 0.6483, 0.9824, 0.7211], ["O", 0.0117, 0.5016, 0.9603], ["Hf", 0.6179, 0.0816, 0.759], ["La", 0.0448, 0.8511, 0.8554], ["Hf", 0.3384, 0.7172, 0.7992], ["O", 0.6616, 0.8365, 0.6531], ["Hf", 0.5898, 0.9255, 0.9323], ["O", 0.0471, 0.4951, 0.9044], ["La", 0.2624, 0.5856, 0.933], ["Hf", 0.8285, 0.9859, 0.7414], ["O", 0.3281, 0.2129, 0.6572], ["Hf", 0.7299, 0.5097, 0.8613], ["Hf", 0.6485, 0.983, 0.6756]]}, "structure_after_r2scan": {"lattice_angstrom": [[9.567, 5.524, 0.0], [-9.567, 5.524, 0.0], [0.0, 0.0, 45.58]], "sites_fractional": [["Ga", 0.9937, 0.4949, 0.6168], ["Ga", 0.1645, 0.8373, 0.6172], ["Ga", 0.9991, 0.0016, 0.6167], ["Ga", 0.1726, 0.344, 0.6137], ["Ga", 0.335, 0.6671, 0.6058], ["Ga", 0.3303, 0.1767, 0.6178], ["Ga", 0.5049, 0.5034, 0.6134], ["Ga", 0.6696, 0.8333, 0.6125], ["Ga", 0.4953, 0.0007, 0.6158], ["Ga", 0.6576, 0.3285, 0.618], ["Ga", 0.8338, 0.6662, 0.6175], ["Ga", 0.8235, 0.1632, 0.6173], ["N", 0.1652, 0.6673, 0.6027], ["N", 0.3305, 0.005, 0.6032], ["N", 0.1645, 0.1712, 0.6017], ["N", 0.3393, 0.5039, 0.5985], ["N", 0.5008, 0.837, 0.6005], ["N", 0.4976, 0.3339, 0.6011], ["N", 0.6709, 0.6689, 0.6], ["N", 0.8339, 0.0027, 0.6011], ["N", 0.6605, 0.1649, 0.6016], ["N", 0.8287, 0.4962, 0.6025], ["N", 0.9999, 0.8345, 0.6018], ["N", 0.9959, 0.3307, 0.6021], ["Ga", 0.1633, 0.6667, 0.5583], ["Ga", 0.3328, 0.0015, 0.5597], ["Ga", 0.1665, 0.1664, 0.5591], ["Ga", 0.3342, 0.4982, 0.5564], ["Ga", 0.5026, 0.8365, 0.5573], ["Ga", 0.5, 0.3324, 0.5589], ["Ga", 0.6682, 0.6667, 0.5581], ["Ga", 0.8351, 0.0018, 0.5588], ["Ga", 0.6666, 0.1674, 0.5591], ["Ga", 0.8314, 0.4992, 0.5597], ["Ga", 0.9991, 0.8334, 0.5593], ["Ga", 0.9984, 0.3322, 0.5592], ["N", 0.0, 0.5, 0.5445], ["N", 0.1667, 0.8333, 0.5445], ["N", 0.0, 0.0, 0.5445], ["N", 0.1667, 0.3333, 0.5445], ["N", 0.3333, 0.6667, 0.5445], ["N", 0.3333, 0.1667, 0.5445], ["N", 0.5, 0.5, 0.5445], ["N", 0.6667, 0.8333, 0.5445], ["N", 0.5, 0.0, 0.5445], ["N", 0.6667, 0.3333, 0.5445], ["N", 0.8333, 0.6667, 0.5445], ["N", 0.8333, 0.1667, 0.5445], ["Ga", 0.0, 0.5, 0.5016], ["Ga", 0.1667, 0.8333, 0.5016], ["Ga", 0.0, 0.0, 0.5016], ["Ga", 0.1667, 0.3333, 0.5016], ["Ga", 0.3333, 0.6667, 0.5016], ["Ga", 0.3333, 0.1667, 0.5016], ["Ga", 0.5, 0.5, 0.5016], ["Ga", 0.6667, 0.8333, 0.5016], ["Ga", 0.5, 0.0, 0.5016], ["Ga", 0.6667, 0.3333, 0.5016], ["Ga", 0.8333, 0.6667, 0.5016], ["Ga", 0.8333, 0.1667, 0.5016], ["N", 0.1667, 0.6667, 0.4876], ["N", 0.3333, 1.0, 0.4876], ["N", 0.1667, 0.1667, 0.4876], ["N", 0.3333, 0.5, 0.4876], ["N", 0.5, 0.8333, 0.4876], ["N", 0.5, 0.3333, 0.4876], ["N", 0.6667, 0.6667, 0.4876], ["N", 0.8333, 1.0, 0.4876], ["N", 0.6667, 0.1667, 0.4876], ["N", 0.8333, 0.5, 0.4876], ["N", 0.0, 0.8333, 0.4876], ["N", 1.0, 0.3333, 0.4876], ["Ga", 0.1667, 0.6667, 0.4446], ["Ga", 0.3333, 1.0, 0.4446], ["Ga", 0.1667, 0.1667, 0.4446], ["Ga", 0.3333, 0.5, 0.4446], ["Ga", 0.5, 0.8333, 0.4446], ["Ga", 0.5, 0.3333, 0.4446], ["Ga", 0.6667, 0.6667, 0.4446], ["Ga", 0.8333, 1.0, 0.4446], ["Ga", 0.6667, 0.1667, 0.4446], ["Ga", 0.8333, 0.5, 0.4446], ["Ga", 0.0, 0.8333, 0.4446], ["Ga", 1.0, 0.3333, 0.4446], ["N", 0.0, 0.5, 0.4306], ["N", 0.1667, 0.8333, 0.4306], ["N", 0.0, 0.0, 0.4306], ["N", 0.1667, 0.3333, 0.4306], ["N", 0.3333, 0.6667, 0.4306], ["N", 0.3333, 0.1667, 0.4306], ["N", 0.5, 0.5, 0.4306], ["N", 0.6667, 0.8333, 0.4306], ["N", 0.5, 0.0, 0.4306], ["N", 0.6667, 0.3333, 0.4306], ["N", 0.8333, 0.6667, 0.4306], ["N", 0.8333, 0.1667, 0.4306], ["Ga", 0.0, 0.5, 0.3876], ["Ga", 0.1667, 0.8333, 0.3876], ["Ga", 0.0, 0.0, 0.3876], ["Ga", 0.1667, 0.3333, 0.3876], ["Ga", 0.3333, 0.6667, 0.3876], ["Ga", 0.3333, 0.1667, 0.3876], ["Ga", 0.5, 0.5, 0.3876], ["Ga", 0.6667, 0.8333, 0.3876], ["Ga", 0.5, 0.0, 0.3876], ["Ga", 0.6667, 0.3333, 0.3876], ["Ga", 0.8333, 0.6667, 0.3876], ["Ga", 0.8333, 0.1667, 0.3876], ["N", 0.1667, 0.6667, 0.3736], ["N", 0.3333, 1.0, 0.3736], ["N", 0.1667, 0.1667, 0.3736], ["N", 0.3333, 0.5, 0.3736], ["N", 0.5, 0.8333, 0.3736], ["N", 0.5, 0.3333, 0.3736], ["N", 0.6667, 0.6667, 0.3736], ["N", 0.8333, 1.0, 0.3736], ["N", 0.6667, 0.1667, 0.3736], ["N", 0.8333, 0.5, 0.3736], ["N", 0.0, 0.8333, 0.3736], ["N", 1.0, 0.3333, 0.3736], ["H", 0.3333, 1.0, 0.3512], ["H", 0.1667, 0.1667, 0.3512], ["H", 0.3333, 0.5, 0.3512], ["H", 0.5, 0.8333, 0.3512], ["H", 0.6667, 0.6667, 0.3512], ["H", 0.6667, 0.1667, 0.3512], ["H", 0.8333, 0.5, 0.3512], ["H", 0.0, 0.8333, 0.3512], ["H", 1.0, 0.3333, 0.3512], ["Ga", 0.0022, 0.5004, 0.0001], ["Ga", 0.1717, 0.8279, 0.9968], ["Ga", 0.0068, 0.0063, 0.003], ["Ga", 0.1677, 0.3341, 0.9994], ["Ga", 0.3575, 0.6811, 0.9993], ["Ga", 0.3292, 0.1608, 0.0006], ["Ga", 0.5014, 0.4931, 0.9983], ["Ga", 0.6473, 0.8206, 0.997], ["Ga", 0.5002, 0.0026, 0.0085], ["Ga", 0.6724, 0.3343, 0.0017], ["Ga", 0.8331, 0.6816, 0.9962], ["Ga", 0.8194, 0.1427, 0.999], ["N", 0.1764, 0.6634, 0.0131], ["N", 0.3304, 0.9955, 0.0152], ["N", 0.1716, 0.1737, 0.016], ["N", 0.3383, 0.5023, 0.0126], ["N", 0.505, 0.8414, 0.0182], ["N", 0.5011, 0.329, 0.0142], ["N", 0.6614, 0.6632, 0.013], ["N", 0.8255, 0.984, 0.0138], ["N", 0.6705, 0.1668, 0.0157], ["N", 0.8367, 0.5095, 0.0126], ["N", 0.0073, 0.8361, 0.0131], ["N", 0.9916, 0.3221, 0.0117], ["Ga", 0.1689, 0.6669, 0.056], ["Ga", 0.3306, 0.999, 0.0578], ["Ga", 0.1676, 0.1683, 0.0578], ["Ga", 0.3344, 0.5004, 0.056], ["Ga", 0.5007, 0.8326, 0.0594], ["Ga", 0.4998, 0.3333, 0.0567], ["Ga", 0.6663, 0.6664, 0.0559], ["Ga", 0.831, 0.9969, 0.0565], ["Ga", 0.6689, 0.1681, 0.0583], ["Ga", 0.8343, 0.503, 0.056], ["Ga", 0.0008, 0.8326, 0.056], ["Ga", 0.9988, 0.3313, 0.0558], ["N", 0.0, 0.5, 0.071], ["N", 0.1667, 0.8333, 0.071], ["N", 0.0, 0.0, 0.071], ["N", 0.1667, 0.3333, 0.071], ["N", 0.3333, 0.6667, 0.071], ["N", 0.3333, 0.1667, 0.071], ["N", 0.5, 0.5, 0.071], ["N", 0.6667, 0.8333, 0.071], ["N", 0.5, 0.0, 0.071], ["N", 0.6667, 0.3333, 0.071], ["N", 0.8333, 0.6667, 0.071], ["N", 0.8333, 0.1667, 0.071], ["Ga", 0.0, 0.5, 0.114], ["Ga", 0.1667, 0.8333, 0.114], ["Ga", 0.0, 0.0, 0.114], ["Ga", 0.1667, 0.3333, 0.114], ["Ga", 0.3333, 0.6667, 0.114], ["Ga", 0.3333, 0.1667, 0.114], ["Ga", 0.5, 0.5, 0.114], ["Ga", 0.6667, 0.8333, 0.114], ["Ga", 0.5, 0.0, 0.114], ["Ga", 0.6667, 0.3333, 0.114], ["Ga", 0.8333, 0.6667, 0.114], ["Ga", 0.8333, 0.1667, 0.114], ["N", 0.1667, 0.6667, 0.128], ["N", 0.3333, 1.0, 0.128], ["N", 0.1667, 0.1667, 0.128], ["N", 0.3333, 0.5, 0.128], ["N", 0.5, 0.8333, 0.128], ["N", 0.5, 0.3333, 0.128], ["N", 0.6667, 0.6667, 0.128], ["N", 0.8333, 1.0, 0.128], ["N", 0.6667, 0.1667, 0.128], ["N", 0.8333, 0.5, 0.128], ["N", 0.0, 0.8333, 0.128], ["N", 1.0, 0.3333, 0.128], ["Ga", 0.1667, 0.6667, 0.1709], ["Ga", 0.3333, 1.0, 0.1709], ["Ga", 0.1667, 0.1667, 0.1709], ["Ga", 0.3333, 0.5, 0.1709], ["Ga", 0.5, 0.8333, 0.1709], ["Ga", 0.5, 0.3333, 0.1709], ["Ga", 0.6667, 0.6667, 0.1709], ["Ga", 0.8333, 1.0, 0.1709], ["Ga", 0.6667, 0.1667, 0.1709], ["Ga", 0.8333, 0.5, 0.1709], ["Ga", 0.0, 0.8333, 0.1709], ["Ga", 1.0, 0.3333, 0.1709], ["N", 0.0, 0.5, 0.185], ["N", 0.1667, 0.8333, 0.185], ["N", 0.0, 0.0, 0.185], ["N", 0.1667, 0.3333, 0.185], ["N", 0.3333, 0.6667, 0.185], ["N", 0.3333, 0.1667, 0.185], ["N", 0.5, 0.5, 0.185], ["N", 0.6667, 0.8333, 0.185], ["N", 0.5, 0.0, 0.185], ["N", 0.6667, 0.3333, 0.185], ["N", 0.8333, 0.6667, 0.185], ["N", 0.8333, 0.1667, 0.185], ["Ga", 0.0, 0.5, 0.2279], ["Ga", 0.1667, 0.8333, 0.2279], ["Ga", 0.0, 0.0, 0.2279], ["Ga", 0.1667, 0.3333, 0.2279], ["Ga", 0.3333, 0.6667, 0.2279], ["Ga", 0.3333, 0.1667, 0.2279], ["Ga", 0.5, 0.5, 0.2279], ["Ga", 0.6667, 0.8333, 0.2279], ["Ga", 0.5, 0.0, 0.2279], ["Ga", 0.6667, 0.3333, 0.2279], ["Ga", 0.8333, 0.6667, 0.2279], ["Ga", 0.8333, 0.1667, 0.2279], ["N", 0.1667, 0.6667, 0.242], ["N", 0.3333, 1.0, 0.242], ["N", 0.1667, 0.1667, 0.242], ["N", 0.3333, 0.5, 0.242], ["N", 0.5, 0.8333, 0.242], ["N", 0.5, 0.3333, 0.242], ["N", 0.6667, 0.6667, 0.242], ["N", 0.8333, 1.0, 0.242], ["N", 0.6667, 0.1667, 0.242], ["N", 0.8333, 0.5, 0.242], ["N", 0.0, 0.8333, 0.242], ["N", 1.0, 0.3333, 0.242], ["H", 0.3333, 1.0, 0.2643], ["H", 0.1667, 0.1667, 0.2643], ["H", 0.3333, 0.5, 0.2643], ["H", 0.5, 0.8333, 0.2643], ["H", 0.6667, 0.6667, 0.2643], ["H", 0.6667, 0.1667, 0.2643], ["H", 0.8333, 0.5, 0.2643], ["H", 0.0, 0.8333, 0.2643], ["H", 1.0, 0.3333, 0.2643], ["La", 0.1583, 0.8144, 0.754], ["Hf", 0.5816, 0.3743, 0.7467], ["O", 0.6734, 0.771, 0.7561], ["O", 0.9453, 0.2138, 0.8465], ["N", 0.6453, 0.3617, 0.9033], ["N", 0.2893, 0.6898, 0.8459], ["O", 0.5, 0.3155, 0.8448], ["O", 0.996, 0.4944, 0.6569], ["La", 0.7259, 0.8329, 0.81], ["O", 0.8207, 0.8363, 0.7038], ["N", 0.7166, 0.5757, 0.821], ["Hf", 0.5864, 0.1759, 0.8819], ["O", 0.2419, 0.0432, 0.7724], ["La", 0.8104, 0.4566, 0.6865], ["N", 0.3367, 0.2092, 0.9078], ["N", 0.2826, 0.3978, 0.8368], ["Hf", 0.3916, 0.5861, 0.8635], ["O", 0.1849, 0.8163, 0.8932], ["O", 0.5166, 0.4647, 0.9575], ["O", 0.6242, 0.192, 0.7923], ["N", 0.8312, 0.7412, 0.9562], ["La", 0.8557, 0.292, 0.9333], ["Hf", 0.3634, 0.8466, 0.8765], ["La", 0.087, 0.1618, 0.8156], ["N", 0.7787, 0.5137, 0.7621], ["O", 0.4687, 0.3491, 0.7827], ["N", 0.3152, 0.1431, 0.9601], ["Hf", 0.4742, 0.7561, 0.7372], ["N", 0.1351, 0.6296, 0.7857], ["O", 0.2067, 0.4054, 0.6519], ["Hf", 0.2695, 0.9783, 0.9292], ["O", 0.5514, 0.545, 0.8693], ["O", 0.5177, 0.5266, 0.6528], ["O", 0.001, 0.7741, 0.8025], ["N", 0.9737, 0.6938, 0.7144], ["O", 0.3622, 0.2588, 0.7239], ["O", 0.8305, 0.6635, 0.8892], ["N", 0.833, 0.6704, 0.6586], ["La", 0.0553, 0.4565, 0.8543], ["La", 0.6221, 0.6338, 0.918], ["Hf", 0.8352, 0.0403, 0.8755], ["O", 0.1719, 0.9882, 0.7095], ["N", 0.6371, 0.531, 0.7134], ["La", 0.2132, 0.6473, 0.6804], ["O", 0.7322, 0.132, 0.8958], ["Hf", 0.9018, 0.5682, 0.8012], ["O", 0.6309, 0.3057, 0.6577], ["O", 0.1578, 0.2572, 0.7697], ["O", 0.497, 0.6586, 0.8196], ["N", 0.7361, 0.8869, 0.9096], ["Hf", 0.6695, 0.6751, 0.6787], ["Hf", 0.5061, 0.4733, 0.8166], ["O", 0.5909, 0.2098, 0.7297], ["La", 0.0958, 0.423, 0.7592], ["Hf", 0.9012, 0.9328, 0.937], ["O", 0.9942, 0.145, 0.9088], ["Hf", 0.1774, 0.2041, 0.9326], ["N", 0.194, 0.8143, 0.9565], ["O", 0.3547, 0.5941, 0.7641], ["N", 0.7981, 0.144, 0.6587], ["O", 0.2778, 0.4364, 0.8962], ["Hf", 0.1703, 0.1201, 0.7426], ["O", 0.0064, 0.0071, 0.6568], ["O", 0.7325, 0.2974, 0.8501], ["Hf", 0.3252, 0.2768, 0.8669], ["O", 0.0025, 0.1341, 0.7221], ["La", 0.0173, 0.2252, 0.6767], ["O", 0.9261, 0.3792, 0.8033], ["La", 0.3963, 0.11, 0.8114], ["O", 0.1933, 0.3616, 0.9583], ["N", 0.7904, 0.0731, 0.7777], ["O", 0.0233, 0.0805, 0.9654], ["La", 0.3623, 0.4184, 0.6901], ["O", 0.1605, 0.8317, 0.6579], ["Hf", 0.8132, 0.6881, 0.7394], ["N", 0.4431, 0.7393, 0.8996], ["O", 0.668, 0.2969, 0.9623], ["O", 0.454, 0.0236, 0.8528], ["O", 0.9325, 0.5733, 0.8469], ["N", 0.4497, 0.8834, 0.7752], ["La", 0.4012, 0.1019, 0.6881], ["N", 0.466, 0.0107, 0.9148], ["Hf", 0.7745, 0.1892, 0.8177], ["La", 0.9817, 0.6667, 0.9284], ["O", 0.4697, 0.6692, 0.6978], ["O", 0.3157, 0.7847, 0.7196], ["O", 0.0705, 0.9506, 0.9181], ["O", 0.7478, 0.0684, 0.9601], ["O", 0.4784, 0.9664, 0.6568], ["Hf", 0.5087, 0.2952, 0.9396], ["N", 0.5, 0.7562, 0.9637], ["O", 0.6962, 0.9967, 0.8404], ["O", 0.1391, 0.4456, 0.7086], ["O", 0.961, 0.9129, 0.7556], ["N", 0.2146, 0.0975, 0.8443], ["Hf", 0.0082, 0.8442, 0.6822], ["O", 0.902, 0.9403, 0.847], ["N", 0.6446, 0.9687, 0.7212], ["O", 0.0024, 0.4986, 0.9601], ["Hf", 0.612, 0.0673, 0.7587], ["La", 0.0303, 0.8317, 0.8543], ["Hf", 0.3337, 0.7001, 0.7996], ["O", 0.6568, 0.8275, 0.6529], ["Hf", 0.5788, 0.9122, 0.9302], ["O", 0.0308, 0.4845, 0.9038], ["La", 0.2426, 0.5696, 0.9327], ["Hf", 0.827, 0.977, 0.7411], ["O", 0.3267, 0.2059, 0.6576], ["Hf", 0.7256, 0.4926, 0.8622], ["Hf", 0.6438, 0.9725, 0.6758]]}, "definitions": "The barrier for holes is the channel's valence edge less the insulator's, and that for electrons is the insulator's conduction edge less the channel's. By our own rule, the glass's valence edge passes over one filled level for every 20 anions, which in oxides usually puts it 0.2 to 0.7 eV under the highest, and with nitrogen can put it further. Its conduction edge passes over up to as many empty levels that are spread over fewer than ten atoms.", "run_times": ["r²SCAN and HSE06 on the channel's crystal (4 atoms): 11 s on 16 vCPUs (Intel Xeon).", "melt, quench and vibrations of the glass with PET-MAD, 6 runs (98 atoms): 682 to 764 s each on 4 vCPUs (Intel Xeon).", "r²SCAN relaxation of the glass in the DFT code, 6 runs (98 atoms): 229 to 526 s each on 16 vCPUs (Intel Xeon).", "levels of the glass in the DFT code, once with HSE06 and twice with dielectric-dependent PBE0, 6 runs (98 atoms): 646 to 1,041 s each on 16 vCPUs (Intel Xeon).", "melt and quench of the insulator on the channel with PET-MAD, 10 runs (278 atoms): 1,190 to 1,556 s each on 16 vCPUs (AMD EPYC).", "r²SCAN relaxation of the stack in the DFT code, 10 runs (368 atoms): 629 to 1,324 s each on 16 vCPUs (AMD EPYC, Intel Xeon)."]}